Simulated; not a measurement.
{"formula": "Ba2GaBiAs", "space_group": "P2_1/m", "property": "band gap", "method": {"name": "HSE06, without phonons or spin–orbit coupling, but for the values that name the coupling", "program": "dft", "known_error": "In our tests HSE06 closed several narrow gaps, of up to 0.3 eV, and an optical one of 0.75 eV. A zero can also be false where the real crystal has a lower symmetry."}, "structure": {"cell": {"a": 7.697, "b": 4.712, "c": 10.27, "beta": 106.98}, "sites": [["Ba", "2e", 0.2127, 0.25, 0.399], ["Ba", "2e", 0.2499, 0.25, 0.9799], ["Ga", "2e", 0.5182, 0.25, 0.7192], ["Bi", "2e", 0.6849, 0.25, 0.2963], ["As", "2e", 0.8345, 0.25, 0.831]], "relaxed_in": "r²SCAN+rVV10", "starting_structure": "a calculated one from the Alexandria database"}, "values": {"band_gap_eV": 0.0, "band_gap_with_spin_orbit_eV": 0.0}, "ground_state": {"method": "r²SCAN+rVV10", "program": "dft", "energy_above_hull_meV_per_atom": 68, "band_gap_eV": 0.0, "band_gap_with_spin_orbit_eV": 0.0, "magnetic_order": "none"}, "notes_on_the_results": {"notes": ["When HSE06 is made self-consistent with spin–orbit coupling, there is still no gap."]}, "run_times": {"this_property": ["HSE06 single point with band energies (10 atoms, 50 k-points, bands at 13 k-points): 39 s on 16 vCPUs (AMD EPYC).", "r²SCAN+SOC single point with band energies (10 atoms, 80 k-points, with a search for the band edges over many further k-points): 24 s on 16 vCPUs (AMD EPYC).", "HSE06+SOC single point with band energies (10 atoms, 50 k-points, bands at 4 k-points): 2.9 min on 32 vCPUs (AMD EPYC).", "r²SCAN single point (10 atoms, 32 k-points): 13 s on 4 vCPUs (AMD EPYC).", "r²SCAN single point (10 atoms, 270 k-points): 14 s on 16 vCPUs (AMD EPYC).", "r²SCAN single point with band energies (10 atoms, 120 k-points, bands at 200 k-points): 25 s on 16 vCPUs (AMD EPYC).", "Together these used 2.0 vCPU-hours."]}}